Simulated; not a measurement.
{"formula": "Ca2Zn4GaGe3", "space_group": "P-4m2", "property": "relaxed structure and formation energy", "method": {"name": "r²SCAN", "program": "dft", "known_error": "On alloys and other crystals with few anions or none in our tests, it missed measured formation enthalpies by 0.05 eV per atom and volumes by 1.5% on average. Its competing phases and elements may have used any of our builds. Put on one zero, their energies agreed within 0.13 meV per atom in nine of ten, but about one magnetic run in fifty ended in another state."}, "notes": ["A learned potential took the relaxation's first steps, and DFT finished it. No distortion of lower symmetry was looked for, except any that an order of spins or orbitals brings, so the crystal may be unstable against one.", "The hull is built from a list of measured and predicted phases of these elements, in the same method. Most of those were relaxed by a learned potential and then loosely by DFT, which in a few left the potential's cell as it was.", "The states at the Fermi level are averaged over about 0.1 eV.", "A label such as Zn1 counts that element's sites, in the structure's order.", "Our list of phases has no other structure of this formula, so none was compared."], "structure": {"cell": {"a": 4.19, "c": 10.763}, "sites": [["Ca", "2g", 0, 0.5, 0.2473], ["Zn", "1a", 0, 0, 0], ["Zn", "1b", 0.5, 0.5, 0], ["Zn", "2g", 0, 0.5, 0.6375], ["Ga", "1c", 0.5, 0.5, 0.5], ["Ge", "1d", 0, 0, 0.5], ["Ge", "2g", 0, 0.5, 0.8627]], "relaxed_in": "r²SCAN", "before_relaxation": {"source": "a calculated one from the Alexandria database", "space_group": "P-4m2", "cell": {"a": 4.243, "c": 10.859}, "sites": [["Ca", "2g", 0, 0.5, 0.2486], ["Zn", "1a", 0, 0, 0], ["Zn", "1b", 0.5, 0.5, 0], ["Zn", "2g", 0, 0.5, 0.6368], ["Ga", "1c", 0.5, 0.5, 0.5], ["Ge", "1d", 0, 0, 0.5], ["Ge", "2g", 0, 0.5, 0.8627]]}}, "values": {"formation_energy_eV_per_atom": -0.404, "energy_above_hull_meV_per_atom": 2, "cohesive_energy_eV_per_atom": 2.86, "band_gap_eV": 0.0, "states_at_fermi_level_per_eV_per_atom": 0.18, "unenhanced_sommerfeld_coefficient_mJ_per_K2_per_mol_of_atoms": 0.43, "density_g_per_cm3": 5.53, "volume_Å3_per_atom": 18.89, "magnetic_order": "none", "dimensions_of_bonding": 3, "is_polar": false, "nearest_neighbours_Å": {"Zn–Ge": 2.42, "Zn–Ga": 2.56, "Ca–Ge": 3.19}, "neighbours": {"Ca": "6 Ge (4 at 3.19 and 2 at 3.43 Å), 8 Zn (4 at 3.21 and 4 at 3.39 Å) and 2 Ga at 3.43 Å", "Zn1 and Zn2": "4 Ge at 2.56 Å, 4 Zn at 2.96 Å and 4 Ca at 3.39 Å", "Zn3": "3 Ge (1 at 2.42 and 2 at 2.56 Å), 2 Ga at 2.56 Å and 4 Ca at 3.21 Å", "Ga": "4 Zn at 2.56 Å, 4 Ge at 2.96 Å and 4 Ca at 3.43 Å [distorted cuboctahedron]", "Ge1": "4 Zn at 2.56 Å, 4 Ga at 2.96 Å and 4 Ca at 3.43 Å [distorted cuboctahedron]", "Ge2": "5 Zn (1 at 2.42 and 4 at 2.56 Å) and 4 Ca at 3.19 Å"}, "lowest_mixture_of_other_formulas": [{"formula": "Ca2Zn6Ge3", "space_group": "P-62m", "share_of_atoms": 0.629, "formation_energy_eV_per_atom": -0.373, "structure_is_from": "OQMD"}, {"formula": "CaGa2Ge3", "space_group": "Cmc2_1", "share_of_atoms": 0.171, "formation_energy_eV_per_atom": -0.354, "structure_is_by_analogy": true}, {"formula": "CaZnGe", "space_group": "P6_3/mmc", "share_of_atoms": 0.129, "formation_energy_eV_per_atom": -0.624, "structure_is_from": "the Materials Project"}, {"formula": "CaZnGa3", "space_group": "I-4m2", "share_of_atoms": 0.071, "formation_energy_eV_per_atom": -0.438, "structure_is_from": "Alexandria"}], "energy_above_that_mixture_meV_per_atom": 2}, "notes_on_the_results": {"notes": ["The formation energy is relative to fcc Ca, hcp Zn, α-Ga and diamond Ge.", "The relaxed crystal is itself among the listed phases, one from Alexandria.", "No lower state came from starting with parallel spins."]}, "run_times": {"relaxation_and_ground_state": ["The learned potential PET-MAD, first guess at the structure, which DFT may not use (10 atoms): 13 s on 4 vCPUs (AMD EPYC).", "r²SCAN single point, 5 runs (10 atoms): from 11 s (196 k-points, light settings) to 19 s (196 k-points, spin-polarised, light settings) on 4 vCPUs (AMD EPYC), summing to 81 s.", "r²SCAN relaxation (10 atoms, 196 k-points, 5 steps): 21 s on 4 vCPUs (AMD EPYC).", "r²SCAN relaxation (10 atoms, 432 k-points, 5 steps): 13 s on 16 vCPUs (AMD EPYC).", "r²SCAN single point with band energies (10 atoms, 256 k-points, bands at 115 k-points): 13 s on 16 vCPUs (AMD EPYC).", "Together these used 15 vCPU-minutes."]}}